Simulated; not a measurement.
{"formula": "SrHf2S4", "space_group": "Cmcm", "property": "orbital make-up of the electronic states", "method": {"name": "r²SCAN, with Löwdin's projections of the states", "program": "our DFT code", "known_error": "In our tests on 61 crystals, our DFT code and VASP agreed within 0.05 eV on a centre and 1 point on a share nine times in ten, but another choice of orbitals often changes a share by 10 to 60% of itself, and typically moves a centre by 0.1 eV, or by 0.3 for an early metal's d and 0.7 for a metal's p."}, "notes": ["Our DFT code projects the states on free atoms' orbitals, made orthogonal by Löwdin's method, and our own script averages over energy, so counts and shares are approximate.", "A shell's centre is the mean energy of the middle 80% of its filled states, over all its element's atoms, and its marks are the means around their 10% and 90% points. Its count includes its share of the bonds, so a formally empty shell has one too.", "Energies are from the Fermi level, and states are counted down to −17 eV. A shell may have gaps between its marks, so its centre is a mean and needn't be a level. Weight in a distant band can pull a mark far out, and the centre too.", "Densities of states are of both spins, and are converged to about 5%, except beside narrow peaks and in dips. Those at the Fermi level are averaged over about 0.1 eV, so beside a steep edge they take in its tail.", "The rest of the states lies in shells that aren't named, such as most elements' outer s, or in no orbital, as between the atoms. Most metals' empty p shells aren't projected on, so their neighbours' counts and shares take in part of that weight.", "The empty d shell of Sr is projected on for the shares, and not for the counts.", "The d shell of Sr is wide enough to take in part of the neighbours' states, so its weight at the Fermi level can be too high.", "These states are calculated without spin–orbit coupling, which would split Hf 5d."], "structure": {"cell": {"a": 3.807, "b": 12.164, "c": 12.792}, "sites": [["Sr", "4c", 0, 0.1184, 0.25], ["Hf", "8f", 0, 0.3788, 0.0605], ["S", "4a", 0, 0, 0], ["S", "4c", 0, 0.4348, 0.25], ["S", "8f", 0, 0.2648, 0.609]], "relaxed_in": "r²SCAN", "starting_structure": "a calculated one from the Alexandria database"}, "values": {"filled_shells": {"Hf 5d": {"electrons_per_atom": 2.9, "centre_eV": null, "lower_mark_eV": null, "upper_mark_eV": -0.4}, "S 3p": {"electrons_per_atom": 4.8, "centre_eV": -4.93, "lower_mark_eV": -6.8, "upper_mark_eV": -3.3}}, "states_at_the_fermi_level_per_eV_per_atom": 0.28, "mean_states_per_eV_per_atom_in_ranges_from_the_fermi_level": {"−1.5 to 0 eV": 0.16, "−0.3 to 0 eV": 0.26, "0 to 0.3 eV": 0.4, "0 to 1.5 eV": 0.55}, "shares_at_the_fermi_level_percent": {"Hf 5d": 77, "S 3p": 12, "Sr 4d": 2, "the rest": 9}, "states_at_the_fermi_level_per_eV_per_atom_of_its_element": {"Sr 4d": 0.046, "Hf 5d": 0.76, "S 3p": 0.061}}, "ground_state": {"method": "r²SCAN", "program": "our DFT code", "energy_above_hull_meV_per_atom": 79, "magnetic_order": "none"}, "notes_on_the_results": {"notes": ["Part of Hf 5d lies far down, among the s bands, which pull its lower mark down to −12.0 eV, and can pull its centre too, which comes out at −4.73 eV, so neither is given as a value.", "Within 1.5 eV of the Fermi level the density of states, per eV and atom and averaged over about 0.1 eV, is highest (0.95) at the upper end of that range. Within 1.5 eV of the Fermi level it is lowest (0.076) at −0.95 eV."]}, "run_times": {"this_property": ["Our DFT code, r²SCAN single point with density of states, 2 runs (14 atoms, 300 k-points, 1,944-point k-mesh for the density of states): 45 to 65 s each on 16 vCPUs (AMD EPYC).", "Of these, the runs added for the analysis of the shells (methods run: r²SCAN) used 17 vCPU-minutes.", "Of these, the runs added for the analysis of the Fermi level (methods run: r²SCAN) used 12 vCPU-minutes.", "A calculation may also rest on runs that weren't added for it."]}}